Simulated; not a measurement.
{"formula": "Ba2InTaO6", "space_group": "Fm-3m", "property": "point defect", "of": {"defect": "Co on Ta's site"}, "method": {"name": "HSE06 supercell at one k-point, with the atoms held where r²SCAN left them after a search in PBEsol, and corrected for its size", "program": "VASP 6.6.1, with our DFT code for the band gap and the permittivities, and pydefect 0.10.1 for the correction", "known_error": "Twelve levels of V to Ni in five semiconductors, none an oxide or halide, lay 0.2 eV too near the valence band on average and up to 0.75."}, "notes": ["Only the nearest neighbours are listed, so longer bonds may be left out.", "In such a compound of Ta, HSE06's gap may be too wide as well as too narrow, and the levels' depths err with it.", "The remaining notes are on the crystal's structure and ground state.", "In a wide-gap oxide of Ti, V, Nb, Ta, Mo or W, the gap in r²SCAN is typically 0 to 15% below the measured edge of absorption, by our tests."], "caution": "Some of these results are doubtful; see the notes after them.", "values": {"host_band_gap_eV": 5.88, "stable_charges": [3, 2, 0, -1, -2, -3], "transition_levels": [{"charges": "+3/+2", "above_valence_band_eV": 0.16, "below_conduction_band_eV": 5.72}, {"charges": "+2/0", "above_valence_band_eV": 0.83, "below_conduction_band_eV": 5.05}, {"charges": "0/-1", "above_valence_band_eV": 1.03, "below_conduction_band_eV": 4.85}, {"charges": "-1/-2", "above_valence_band_eV": 1.55, "below_conduction_band_eV": 4.33}, {"charges": "-2/-3", "above_valence_band_eV": 2.96, "below_conduction_band_eV": 2.92}]}, "structure": {"cell": {"a": 8.305}, "sites": [["Ba", "8c", 0.25, 0.25, 0.25], ["In", "4a", 0, 0, 0], ["Ta", "4b", 0.5, 0.5, 0.5], ["O", "24e", 0.2604, 0, 0]], "relaxed_in": "r²SCAN", "starting_structure": "a calculated one from the Materials Project"}, "ground_state": {"method": "r²SCAN", "program": "our DFT code", "energy_above_hull_meV_per_atom": 0, "magnetic_order": "none"}, "notes_on_the_results": {"notes": ["Charges from +4 to −4 were calculated, in a supercell of 60 atoms whose images lie 10.2 Å apart. There, at one mean-value k-point, away from Γ, VASP relaxed 47 defect structures with PBEsol, and then, with r²SCAN, the best at each charge that the defect held. A relaxation stops, often at its first step in the second functional, once it is predicted to gain under 4 meV more in the first or 8 meV in the second, and that gain is counted. One that runs out of steps may have up to 50 meV left. The size correction (after Kumagai and Oba) uses a static permittivity of 26.", "VASP then ran HSE06 on nine of the defect's structures and on the perfect cell, with the atoms held. Those are the states that were stable in r²SCAN or might become so, with any other spin that lay lowest in PBEsol but that neither of the two could hold, and the hybrid hasn't tested any other charge. The valence-band top is the perfect cell's highest level, moved by r²SCAN's step from its k-point to the true top, and the gap of 5.9 eV is HSE06's by our DFT code. These values leave out spin–orbit coupling, which narrows the ground state's gap by 0.05 eV.", "As the Fermi level rises through the gap, the defect's charge goes from +3 to +2, then 0, then −1, then −2, then −3. (+3/+2) lies 0.16 eV above the valence-band top and 5.72 eV below the conduction-band bottom. (+2/0) lies 0.83 eV above the valence-band top and 5.05 eV below the conduction-band bottom. It takes more than one electron at once (negative U), and there the charge +1 lies 0.61 eV higher. (0/−1) lies 1.03 eV above the valence-band top and 4.85 eV below the conduction-band bottom. (−1/−2) lies 1.55 eV above the valence-band top and 4.33 eV below the conduction-band bottom. (−2/−3) lies 2.96 eV above the valence-band top and 2.92 eV below the conduction-band bottom.", "Counting from the valence-band top, the study from r²SCAN's energies, in the same gap, has (+3/+1) at 0.66 eV; (+1/0) at 0.97 eV; (0/−1) at 1.60 eV; (−1/−2) at 2.38 eV; (−2/−3) at 3.42 eV; (−3/−4) at 5.70 eV.", "At a charge of −2, with four unpaired electrons and 80% of the atoms' spin on one Co, it has 6 O at 1.98 to 2.06 Å, where Ta had 6 O at 1.99 Å. At a charge of −3, with three unpaired electrons and 90% of the atoms' spin on one Co, it has 6 O at 2.09 Å, where Ta had 6 O at 1.99 Å. At a charge of −1, with one unpaired electron and 81% of the atoms' spin on one Co, it has 6 O at 1.94 Å, where Ta had 6 O at 1.99 Å. At a charge of 0, with two unpaired electrons and 92% of the atoms' spin on one Co, it has 6 O at 1.91 Å, where Ta had 6 O at 1.99 Å. At a charge of +2, with four unpaired electrons and 69% of the atoms' spin on one Co, it has 5 O at 1.81 to 1.92 Å, where Ta had 6 O at 1.99 Å (of which 1 O is now 2.32 Å away), and lies 0.3 Å off the site, and one O atom has moved 1.4 Å off its site, and two O have formed a bond of 1.48 Å.", "In HSE06 some of the charge is in a band at a charge of +4, so that state is left out.", "At a charge of +3, HSE06 leaves a force of 1.9 eV/Å, net of any in the perfect cell, on an atom, so that state might gain up to some tenths of an eV by relaxing.", "Where Co has a partly filled d or f shell, its levels are less sure, since its structures and spins come from semilocal functionals, and a hybrid too can misplace such a shell. That near the valence-band top, and at so high a charge, (+3/+2) may not lie in the gap at all, given the error of the correction for the cell's size.", "In r²SCAN another spin lay about as low at a charge of −2. The hybrid may not have been run with that spin, so such a charge may be more stable than it seems here."]}, "run_times": {"this_property": ["Our DFT code, HSE06 single point with band energies (10 atoms, 4×4×4 k-mesh, bands at 1 k-point): 33 s on 16 vCPUs (Intel Xeon).", "Our DFT code, r²SCAN single point with band energies (10 atoms, 5×5×5 k-mesh, bands at 4 k-points): 6 s on 4 vCPUs (Intel Xeon).", "Our DFT code, r²SCAN DFPT Γ-point phonons, permittivity and Born charges with their ground state (10 atoms, 4×4×4 k-mesh, further k-points of its own for the field's response): 30 s on 4 vCPUs (AMD EPYC).", "pydefect, finite-size charge corrections, 64 runs: 2 to 6 s each on 4 vCPUs, summing to 3.0 min.", "Its runs, timed or not, include those on the perfect crystal, and the semilocal search for the defect's structures."]}}